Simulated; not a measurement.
{"formula": "Ti3WCo2", "space_group": "P4/mmm", "property": "optical response and colour of a metal", "method": {"name": "r²SCAN", "program": "dft", "known_error": "In our tests on 21 metals, its reflectance near 633 nm missed the measured one by 4 percentage points in the median, but by 19 to 28 in copper, TiN and AuAl₂, and in an earlier test by 38 in VN."}, "notes": ["The spectrum is that of independent particles, without local fields or spin–orbit coupling. The free electrons' damping isn't calculated, but taken as 0.1 eV. The transitions between bands are smeared by 0.1 eV, and their lifetimes, which would smooth peaks and dips, are left out.", "A reflectance is a flat surface's at normal incidence, and the colour is that of its mirror reflection in daylight. They and ε are means over polarisations. The film is free-standing and has that mean ε, and the sunlight is AM1.5G. The sphere is far smaller than the wavelength, and a value for a range is a mean over photon energy. The dip is the lowest clear local minimum from 390 to 750 nm, and its place is only rough.", "These are the figures of the magnetic order that is given, and can change much with that order. The plasma energy and colour can be far off if the moments are false.", "The lowest plasmon is taken as the first energy at which ε₁ rises through zero with an ε₂ under 2, or under 5 if that zero is sharp. The strongest peak of energy loss can lie far higher. Over 8 eV ε₁ often grazes zero, so the plasmon can be many eV wide, and another zero could have counted. Its energy hasn't been tested against measurement.", "The remaining notes are on the crystal's structure and ground state.", "r²SCAN puts the magnetic metals Cr, Fe and Co too low in energy beside many of their compounds, so one that has been made can seem unstable, most of all where that element is among its competing phases.", "r²SCAN can give a metal moments that are too large, or that the real one lacks, and can choose the wrong order."], "caution": "The crystal's structure or ground state is in some doubt; see the notes after the results.", "values": {"unscreened_plasma_energy_of_free_electrons_eV": 4.65, "least_unscreened_plasma_energy_over_polarisations_eV": 3.7, "polarisation_of_plasmon_and_onset": "across c", "lowest_plasmon_eV": 14.74, "interband_onset_eV": null, "reflectance_percent": {"450 nm": 54, "550 nm": 53, "633 nm": 52, "650 nm": 52}, "permittivity_at_633_nm": {"ε1": 5.4, "ε2": 22}, "dip_in_reflectance": {"wavelength_nm": 610, "reflectance_percent": 52}, "interband_ε2": {"0.5 eV": 51, "0.75 eV": 42, "1 eV": 31, "1.25 eV": 27, "1.5 eV": 27, "2 eV": 22, "3 eV": 23, "5 eV": 11}, "colour_CIELAB": {"L*": 78, "a*": 0, "b*": -1, "C*": 1}, "sunlight_absorbed_by_an_opaque_piece_percent": 42, "daylight_through_a_10_nm_film_percent": 19, "width_of_hyperbolic_range_eV": 0.0, "absorption_of_a_small_sphere_in_water_um2_per_um3": {"400 to 700 nm": 10, "700 to 1350 nm": 4.9}, "mean_interband_ε2_from_800_to_2500_nm": 34}, "structure": {"cell": {"a": 3.045, "c": 9.224}, "sites": [["Ti", "1a", 0, 0, 0], ["Ti", "2g", 0, 0, 0.3232], ["W", "1d", 0.5, 0.5, 0.5], ["Co", "2h", 0.5, 0.5, 0.1573]], "relaxed_in": "r²SCAN", "starting_structure": "a calculated one from the Alexandria database"}, "ground_state": {"method": "r²SCAN", "program": "dft", "energy_above_hull_meV_per_atom": 63, "magnetic_order": "ferromagnetic", "kind_of_order_is_decided_in_this_method": false}, "notes_on_the_results": {"notes": ["The free electrons' plasma energy is 4.65 eV (5.1 across c and 3.7 along c). The plasmon is given for light polarised across c, where the crystal conducts best. That polarisation's ε₁ first rises through zero at 1.24 eV, but with an ε₂ of 29 that is too damped to count as a plasmon. The lowest zero that is sharp, or has little loss, is the plasmon at 14.74 eV.", "For light polarised across c, the ε₂ of the transitions between bands is already over 1 at 0.3 eV, the lowest energy that is looked at, so no onset is given. A clear window, in which it stays under 1 just above the plasmon, is looked for only where the plasmon lies under 5 eV.", "The absorption of a small sphere of it in water has no strong, clear peak between 0.5 and 5 eV, but rises to 47 μm² per μm³ by 5 eV. The sphere's plasmon needs ε₁ near −3.5 and a small ε₂.", "From 1.38 eV to 1.67 eV, ε₁ is negative for one polarisation and positive for another, and that is the widest of several such stretches. But to count as hyperbolic it has to be larger in size than ε₂ in both, and no such range is 0.05 eV wide. Within that stretch it comes nearest at 1.56 eV, where ε is −2.0 + 26i across c and 9.3 + 27i along c.", "The remaining notes are on the crystal's structure and ground state.", "The magnetic order is undecided, since the lowest states are too close to rank with confidence."]}, "run_times": {"this_property": ["r²SCAN single point with independent-particle optics (6 atoms, 1,024 k-points, 102 bands, k·p interpolation between the k-points, spin-polarised): 2.7 min on 4 vCPUs (AMD EPYC)."]}}